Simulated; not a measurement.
{"kind": "the pinning of a ferroelectric domain wall by a point defect", "material": "GaN", "phase": "wurtzite (P6₃mc), whose non-polar parent has flat hexagonal layers. That phase is assumed, and needn't be the stable one, nor switch in practice", "condition": "on its own relaxed lattice", "wall": "180° wall on (10-10), the zigzag inversion boundary IDB*", "defect": "a proton bound to N, with a charge of +1", "site": "at (0.667, 0.333, 0) of the non-polar parent's cell", "method": "Plane-wave PAW DFT at 0 K, with no applied field and no zero-point energy, in our DFT code, whose builds are named with the runs below. The main method is r²SCAN+rVV10, on whose forces the structures were relaxed. The periodic cell has 216 sites and two walls, and is 25 Å long. Its vectors are held at the clean cell's, midway through a step. The defect repeats every 9.5 Å along the wall, one to 99 Å², and every energy is for that area. A uniform background balances its charge, with no correction. Its images make a charged sheet, whose field can attract a wall that is more polarisable than a domain. One wall was put at 4 places, 2.8 Å apart. At each, the defect began on its own site, wherever the switching had carried that, and its diffusion wasn't searched. Deep in a domain the defect lies 7.3 Å or more from either wall. Each time DFT relaxed it, the learned potential PET-MAD then relaxed 11 shaken copies, and DFT tried the lowest other forms that it found, and those from the wall's other places, if any. A wall's stated distance leaves out any slide or lean of under a fifth of a step. At its lowest place, the host's moves and any empty site count from a clean cell whose wall lies only about there, which can shift them by 0.1 Å or more. A climbing elastic band joins each place to the next. It began on the clean wall's path, and on another too where PET-MAD found a lower one from other orders of the moving rows. The wall was held flat, so that all the rows of atoms in one plane reverse together, and PET-MAD proposed the band's steps. A wall that moves row by row meets lower barriers. The values in r²SCAN, PBEsol, LDA and HSE06 are single points on the main method's structures, stretched to each one's own lattice, which tend to agree better than separate relaxations would. Our DFT code's energies are on a shifted 2×2×1 k-mesh, at a cutoff of 540 eV (510 in HSE06). Its search for lower electronic states was on for each of those points, which were closed shells, without spin.", "numerical_checks": "For 55 cases in AlN, GaN and ZnO, a cell of 1.5 or 2 times the area, with longer columns, changed 54 bindings by 0.012 eV on average (7% of their mean size, and 0.15 eV at most, though some under 0.04 eV rose by half or more), and one by 0.22 eV, or 46% (GaN's N vacancy with a charge of +3, which took another form in the wider cell). But the barrier through the defect, less the clean wall's, fell in 46 of the 47 that have one, on average by about 100% of its mean size, and in nine enough to change its sign. For three defects in PbTiO₃, at 2.25 times the area, those two changes were 27% and 87%. For six at HfO₂'s Pbca wall, at twice the area, they were 7% and 104%, and for a charged vacancy the second changed sign. At another of HfO₂'s (010) walls three bindings fell by 8 to 38%, most for a charged vacancy that had held the wall partway through a step. So barriers, and such bindings, hold only for the cell that is named. Other walls of fluorites, and the niobates, hadn't been compared so. In 16 cases VASP's bindings on the same structures differed by 4% on average. Three times as many shaken copies changed none of 15 defects in AlN, HfO₂ and PbTiO₃ by over 1 meV, but shakes can miss a lower form altogether. Only fluorites can have had such starts, and the method says if they did. ", "series": ["The 180° wall on (10-10), the zigzag inversion boundary IDB*, in GaN, on its own relaxed lattice, with a defect at (0.667, 0.333, 0) of the non-polar parent's cell, in a supercell of 216 sites, changing the defect"], "lab_check": "No measured barrier or binding energy was found, nor any directly measured wall energy, so those are unchecked. The main method met five of six marks on walls' structure and gap, which were set beforehand. At GaN's (10-10) wall one domain's Ga layers lie 7.5 pm along c from the other's N layers, against a measured 8 ± 1 (7% less), and the wall expands by 4.7 pm, against 0 ± 4, which is the miss (1.7% of the planes' spacing; Labat et al., doi:10.1021/acsnano.5b03857). That plane is lower than (11-20), as is seen. The gap there is unchanged within 0.4%, where luminescence suggests a fall of 0.55% (arXiv:1607.04036). That met its mark only barely, so small changes of a gap shouldn't be trusted. In GaN with 31% Sc, the steps between facing columns are 2% larger for the metals, and 15% smaller for N, than those imaged in a film that its authors modelled at that share (arXiv:2312.08645).", "frame": "The wall lies in the xy plane, with the domain A above it and B below, and a step moves it upwards, so that B grows. From the non-polar parent, A's cations are shifted against its anions towards +x, and B's towards −x, and at a 90° wall both towards +z as well. A row is a line of atoms along x.", "meanings": "The binding energy is how far the lowest of the wall's places lies below the defect deep in the domain that it prefers. It's about zero or negative for a defect that repels the wall. The highest climb is the largest rise from any place to a later one as the wall passes, where steps beyond those calculated are taken to have the clean barrier.", "binding_energy_eV": {"r²SCAN+rVV10": 0.586, "r²SCAN": 0.547, "PBEsol": 0.546, "LDA": 0.585, "HSE06": 0.552}, "energy_deep_in_B_less_that_deep_in_A_eV": {"r²SCAN+rVV10": 0.0, "r²SCAN": 0.0, "PBEsol": 0.0, "LDA": 0.0, "HSE06": 0.0}, "clean_wall's_barrier_eV": {"r²SCAN+rVV10": 3.439, "r²SCAN": 3.418, "PBEsol": 3.305, "LDA": 3.459, "HSE06": 3.425}, "barrier_of_the_step_through_the_defect_upwards_and_downwards_eV": {"r²SCAN+rVV10": [2.687, 3.403], "r²SCAN": [2.711, 3.393], "PBEsol": [2.575, 3.24], "LDA": [2.675, 3.38], "HSE06": [2.712, 3.405]}, "highest_climb_to_pass_the_defect_upwards_and_downwards_eV": {"r²SCAN+rVV10": [4.148, 4.088], "r²SCAN": [4.121, 4.028], "PBEsol": [3.974, 3.91], "LDA": [4.126, 4.103], "HSE06": [4.13, 4.038]}, "agreement": "The methods agree on the sign of the defect's binding energy to the wall, and span 7% of the largest value. The methods agree on the sign of the barrier of the step through the defect, as the mean of its two directions, less the clean wall's, and span 15% of the largest value. The methods agree on the sign of the highest climb to pass the defect, in the harder direction, less the clean wall's barrier, and span 6% of the largest value.", "as_the_wall_passes": {"states": ["defect deep in A", "wall 4.6 Å below the proton's anion", "top of band 1", "wall 1.8 Å below the proton's anion", "top of band 2", "wall 0.9 Å above the proton's anion", "top of band 3", "wall 3.7 Å above the proton's anion", "defect deep in B"], "energies_eV": {"r²SCAN+rVV10": [0.0, 0.009, 3.502, 0.13, 2.817, -0.586, 3.562, -0.058, 0.0], "r²SCAN": [0.0, 0.009, 3.481, 0.136, 2.846, -0.547, 3.574, -0.053, 0.0], "PBEsol": [0.0, 0.008, 3.364, 0.12, 2.695, -0.546, 3.428, -0.05, 0.0], "LDA": [0.0, 0.008, 3.518, 0.119, 2.794, -0.585, 3.54, -0.055, 0.0], "HSE06": [0.0, 0.009, 3.486, 0.141, 2.854, -0.552, 3.578, -0.03, 0.0]}}, "in_r²SCAN+rVV10": {"clean_wall_energy_mJ_per_m2": 343, "single_domain": {"lattice_Å": {"a": 3.177, "c": 5.174}, "change_of_polarisation_as_the_wall_passes_by_Berry_phases_µC_per_cm2": 268.4}, "deep_in_A": {"a proton bound to N": {"distances_to_the_nearest_counter_ions_Å": [1.01, 2.66], "Bader_charge": 0.25}, "furthest_move_of_a_host_atom": "Ga, by 0.69 Å"}, "deep_in_B": {"a proton bound to N": {"distances_to_the_nearest_counter_ions_Å": [1.01, 2.65], "Bader_charge": 0.25}, "furthest_move_of_a_host_atom": "Ga, by 0.69 Å"}, "at_the_lowest_of_the_wall's_places": {"a proton bound to N": {"distances_to_the_nearest_counter_ions_Å": [1.02, 2.5], "Bader_charge": 0.3}, "furthest_move_of_a_host_atom": "Ga, by 0.80 Å"}}, "from_the_last_filled_level_to_the_first_empty_one_on_the_k-mesh_deep_in_A_deep_in_B_and_at_the_lowest_place_eV": {"about": "The charged sheet bends the bands across this cell, which can narrow these by 1 eV or more, and in a squat cell its images can widen them. So they're neither the crystal's gap nor a lone defect's level.", "r²SCAN+rVV10": [3.09, 3.09, 3.1], "HSE06": [3.92, 3.92, 3.92], "with_the_walls_and_no_defect": {"r²SCAN+rVV10": 3.28, "HSE06": 4.11}}, "structure_in_r²SCAN+rVV10": {"about": "The atoms within 3.9 Å of the defect at the lowest of the wall's places, in Å from it.", "atoms": ["H 0.000 0.000 0.000", "N -0.939 0.000 0.395", "Ga 1.996 0.000 0.569", "Ga -1.483 1.646 -0.492", "Ga -1.483 -1.646 -0.491", "Ga -0.631 0.000 2.328", "N 1.865 1.600 -0.471", "N 1.865 -1.601 -0.471", "N 1.335 0.000 2.344", "N -0.779 1.588 -2.293", "N -0.779 -1.589 -2.293", "Ga 1.173 1.580 -2.303", "Ga 1.173 -1.580 -2.303", "N -0.785 3.171 0.420", "N -0.785 -3.172 0.420", "Ga 1.199 3.170 0.417", "Ga 1.199 -3.171 0.417", "Ga -1.404 0.000 -3.232", "N 1.812 0.000 -3.217", "N -3.417 -1.588 -0.485", "N -3.417 1.588 -0.485", "N -1.306 1.565 3.225", "N -1.306 -1.565 3.225"]}, "run_times": ["r²SCAN+rVV10 relaxation of the unit cell in our DFT code, with starts or steps proposed by the learned potential PET-MAD, and its Berry phases (4 atoms): 25 s on 8 vCPUs (AMD EPYC).", "r²SCAN+rVV10 relaxations and elastic bands of a clean wall in our DFT code, with starts or steps proposed by the learned potential PET-MAD (36 atoms): 317 s on 8 vCPUs (AMD EPYC).", "r²SCAN+rVV10 single points in our DFT code, with a search for lower electronic states (36 atoms): 57 s on 8 vCPUs (AMD EPYC).", "r²SCAN+rVV10 relaxations and elastic bands of the clean wall in the defect's cell, in our DFT code, with starts or steps proposed by the learned potential PET-MAD (216 atoms): 1,372 s on 32 vCPUs (AMD EPYC).", "r²SCAN+rVV10 relaxations of the defect with the wall at one place, in our DFT code, with starts or steps proposed by the learned potential PET-MAD, 6 runs (217 atoms): 369 to 754 s each on 16 vCPUs (AMD EPYC).", "r²SCAN+rVV10 relaxations in our DFT code, where the defect's forms at the wall's places differed, from each other's (217 atoms): 1,758 s on 16 vCPUs (AMD EPYC).", "r²SCAN+rVV10 elastic bands of one step of the wall, in our DFT code, with starts or steps proposed by the learned potential PET-MAD, 3 runs (217 atoms): 2,727 to 5,296 s each on 16 vCPUs (AMD EPYC, Intel Xeon).", "r²SCAN+rVV10 elastic band in our DFT code, repeated with more images, with starts or steps proposed by the learned potential PET-MAD (217 atoms): 1,648 s on 16 vCPUs (AMD EPYC).", "r²SCAN+rVV10 single points in our DFT code, with a search for lower electronic states, 2 runs (216 to 217 atoms): 288 to 467 s each on 16 vCPUs (AMD EPYC).", "r²SCAN relaxation of the unit cell in our DFT code, with starts or steps proposed by the learned potential PET-MAD, and its Berry phases (4 atoms): 25 s on 8 vCPUs (AMD EPYC).", "r²SCAN single points in our DFT code, with a search for lower electronic states, 2 runs (216 to 217 atoms): 179 to 422 s each on 16 vCPUs (AMD EPYC).", "PBEsol relaxation of the unit cell in our DFT code, with starts or steps proposed by the learned potential PET-MAD, and its Berry phases (4 atoms): 22 s on 8 vCPUs (AMD EPYC).", "PBEsol single points in our DFT code, with a search for lower electronic states, 2 runs (216 to 217 atoms): 154 to 505 s each on 16 vCPUs (AMD EPYC).", "LDA relaxation of the unit cell in our DFT code, with starts or steps proposed by the learned potential PET-MAD, and its Berry phases (4 atoms): 28 s on 8 vCPUs (AMD EPYC).", "LDA single points in our DFT code, with a search for lower electronic states, 2 runs (216 to 217 atoms): 149 to 395 s each on 16 vCPUs (AMD EPYC).", "HSE06 relaxation of the unit cell in our DFT code, with starts or steps proposed by the learned potential PET-MAD (4 atoms): 28 s on 8 vCPUs (AMD EPYC).", "HSE06 single points in our DFT code, with a search for lower electronic states, 2 runs (216 to 217 atoms): 109 to 204 s each on one H200."]}